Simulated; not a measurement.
{"formula": "Ca2Au3Sn5", "space_group": "Cmc2_1", "property": "relaxed structure and formation energy", "method": {"name": "r²SCAN", "program": "our DFT code", "known_error": "On alloys and other crystals with few anions or none in our tests, it missed measured formation enthalpies by 0.05 eV per atom and volumes by 1.5% on average. Its competing phases and elements may have used any of our builds. Put on one zero, their energies agreed within 0.13 meV per atom in nine of ten, but about one magnetic run in fifty ended in another state."}, "notes": ["The values with spin–orbit coupling rest on a further run, with no atom moved. All the others leave it out. In our tests on six compounds, our DFT code and VASP differed by 0.01 eV per atom on average in the coupling's effect on the formation energy.", "The hull is built from a list of measured and predicted phases of these elements, in the same method. Most of those were relaxed by a learned potential and then loosely by DFT, which in a few left the potential's cell as it was.", "In our tests the cohesive energies of 22 transition metals missed by 0.4 eV per atom on average, and a compound carries its elements' errors in proportion.", "The states at the Fermi level are averaged over about 0.1 eV.", "A label such as Ca1 counts that element's sites, in the structure's order.", "The formation energy is relative to fcc Ca, fcc Au and grey Sn.", "Our list of phases has no other structure of this formula, so none was compared.", "r²SCAN puts grey tin, the reference for Sn, about 0.1 eV per atom too far below white tin, the metal (against the real difference in Mehl et al., arXiv:2010.07168). So a metal's formation energy can be about 0.1 eV too high for each Sn atom, as our fit to measured intermetallics also finds, with a wide scatter. That changes its energy above the hull only where elemental Sn is a competing phase."], "structure": {"cell": {"a": 4.53, "b": 27.44, "c": 7.802}, "sites": [["Ca", "4a", 0, 0.023, 0], ["Ca", "4a", 0, 0.3267, 0.0304], ["Au", "4a", 0, 0.1057, 0.7347], ["Au", "4a", 0, 0.2704, 0.5285], ["Au", "4a", 0, 0.4532, 0.7866], ["Sn", "4a", 0, 0.0985, 0.3678], ["Sn", "4a", 0, 0.206, 0.2354], ["Sn", "4a", 0, 0.2049, 0.8193], ["Sn", "4a", 0, 0.3808, 0.4951], ["Sn", "4a", 0, 0.4517, 0.1658]], "relaxed_in": "r²SCAN", "before_relaxation": {"source": "a calculated one from the Alexandria database", "space_group": "Cmc2_1", "cell": {"a": 4.547, "b": 27.818, "c": 7.865}, "sites": [["Ca", "4a", 0, 0.0232, 0], ["Ca", "4a", 0, 0.3257, 0.033], ["Au", "4a", 0, 0.1069, 0.7364], ["Au", "4a", 0, 0.2679, 0.5247], ["Au", "4a", 0, 0.456, 0.7908], ["Sn", "4a", 0, 0.0983, 0.3654], ["Sn", "4a", 0, 0.2039, 0.2316], ["Sn", "4a", 0, 0.2056, 0.8188], ["Sn", "4a", 0, 0.3788, 0.5056], ["Sn", "4a", 0, 0.4501, 0.1679]]}}, "values": {"formation_energy_eV_per_atom": -0.443, "energy_above_hull_meV_per_atom": 68, "cohesive_energy_eV_per_atom": 3.52, "band_gap_eV": 0.0, "states_at_fermi_level_per_eV_per_atom": 0.35, "unenhanced_sommerfeld_coefficient_mJ_per_K2_per_mol_of_atoms": 0.82, "density_g_per_cm3": 8.66, "volume_Å3_per_atom": 24.25, "magnetic_order": "none", "formation_energy_with_spin_orbit_eV_per_atom": -0.453, "band_gap_with_spin_orbit_eV": 0.0, "states_at_fermi_level_with_spin_orbit_per_eV_per_atom": 0.34, "dimensions_of_bonding": 3, "is_polar": true, "nearest_neighbours_Å": {"Au–Sn": 2.75, "Ca–Au": 3.07, "Ca–Sn": 3.26}, "neighbours": {"Ca1": "5 Au (1 at 3.07, 2 at 3.25 and 2 at 3.40 Å) and 8 Sn at 3.26 to 3.54 Å", "Ca2": "10 Sn at 3.31 to 3.92 Å and 4 Au (2 at 3.33 and 2 at 3.50 Å) [1 more Sn at 4.43 Å]", "Au1": "6 Sn at 2.80 to 3.07 Å and 3 Ca (1 at 3.07 and 2 at 3.33 Å)", "Au2": "7 Sn at 2.86 to 3.04 Å and 2 Ca at 3.50 Å", "Au3": "5 Sn at 2.75 to 3.02 Å and 4 Ca (2 at 3.25 and 2 at 3.40 Å)", "Sn1": "3 Au (2 at 2.75 and 1 at 2.87 Å), 1 Sn at 3.13 Å and 4 Ca (2 at 3.31, 1 at 3.49 and 1 at 3.54 Å) [2 more Sn at 3.53 Å]", "Sn2": "3 Au (2 at 2.86 and 1 at 2.89 Å), 4 Sn (1 at 3.13, 1 at 3.25 and 2 at 3.40 Å) and 3 Ca (2 at 3.35 and 1 at 3.68 Å)", "Sn3": "4 Au (1 at 2.80, 2 at 2.87 and 1 at 2.89 Å), 5 Sn (1 at 3.25, 2 at 3.40 and 2 at 3.54 Å) and 3 Ca (2 at 3.31 and 1 at 3.73 Å)", "Sn4": "4 Au (1 at 3.02, 1 at 3.04 and 2 at 3.07 Å), 7 Sn at 3.22 to 3.78 Å and 3 Ca (2 at 3.48 and 1 at 3.92 Å) [1 more Ca at 4.43 Å]", "Sn5": "4 Au (1 at 2.78, 2 at 2.81 and 1 at 2.96 Å), 3 Sn (1 at 3.22 and 2 at 3.53 Å) and 5 Ca (2 at 3.26, 2 at 3.52 and 1 at 3.59 Å)"}, "lowest_mixture_of_other_formulas": [{"formula": "CaAuSn", "space_group": "Pnma", "share_of_atoms": 0.6, "formation_energy_eV_per_atom": -0.802, "structure_is_from": "the Materials Project"}, {"formula": "Au2Sn3", "space_group": "Pnma", "share_of_atoms": 0.25, "formation_energy_eV_per_atom": -0.115, "structure_is_from": "our own calculations"}, {"formula": "Sn", "share_of_atoms": 0.15}], "energy_above_that_mixture_meV_per_atom": 68}, "notes_on_the_results": {"notes": ["DFT reaches this structure both by itself and after a learned potential has taken the relaxation's first steps. No distortion of lower symmetry was looked for, except any that an order of spins or orbitals brings, so the crystal may be unstable against one.", "No lower state came from starting with parallel spins."]}, "run_times": {"relaxation_and_ground_state": ["The learned potential PET-MAD, first guess at the structure, which DFT may not use (20 atoms): 10 s on 4 vCPUs (AMD EPYC).", "Our DFT code, r²SCAN single point, 3 runs (20 atoms): from 31 s to 52 s (both of those: 20 k-points, spin-polarised) on 4 vCPUs (Intel Xeon), summing to 2.2 min.", "Our DFT code, r²SCAN single point, 3 runs (20 atoms): from 16 s (80 k-points, spin-polarised, light settings) to 32 s (288 k-points) on 16 vCPUs, summing to 68 s.", "Our DFT code, r²SCAN relaxation, 2 runs (20 atoms): 16 s (36 k-points, 5 steps) and 81 s (135 k-points, 7 steps) on 16 vCPUs (Intel Xeon).", "Our DFT code, r²SCAN single point with band energies (20 atoms, 135 k-points, bands at 118 k-points): 78 s on 16 vCPUs (Intel Xeon).", "Our DFT code, r²SCAN single point with density of states (20 atoms, 80 k-points, 640-point k-mesh for the density of states): 70 s on 16 vCPUs (Intel Xeon).", "Our DFT code, r²SCAN+SOC single point with density of states (20 atoms, 80 k-points, 640-point k-mesh for the density of states): 5.1 min on 16 vCPUs (Intel Xeon).", "Together these used 2.9 vCPU-hours."]}}